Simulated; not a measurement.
{"formula": "Cu2NiPS4", "space_group": "I-4", "property": "band gap", "method": {"name": "HSE06, without phonons or spin–orbit coupling", "program": "dft", "known_error": "In our tests on 44 magnetic insulators of 3d metals, HSE06 missed the measured gap, mostly an edge of absorption, by 0.7 eV on average, and was usually too wide."}, "notes": ["Whether the gap is direct is judged in the zone of the magnetic cell, which is twice as large as the crystal's primitive cell and folds its bands.", "HSE06 can open a false gap in a magnetic chalcogenide, pnictide or intermetallic compound of V, Cr, Fe, Co or Ni that is really a metal, or make a real gap far too wide: in one of our tests three times the measured one.", "The remaining notes are on the crystal's structure and ground state.", "r²SCAN can choose the wrong magnetic order, or give one to a crystal that really has none."], "caution": "The crystal's structure or ground state is in some doubt; see the notes after the results.", "structure": {"cell": {"a": 5.133, "c": 10.296}, "sites": [["Cu", "2a", 0, 0, 0], ["Cu", "2c", 0, 0.5, 0.25], ["Ni", "2b", 0, 0, 0.5], ["P", "2d", 0, 0.5, 0.75], ["S", "8g", 0.2298, 0.2611, 0.629]], "relaxed_in": "r²SCAN", "starting_structure": "a calculated one from the Alexandria database"}, "values": {"band_gap_eV": 1.42, "gap_type": "indirect", "least_direct_gap_eV": 1.73, "sizes_of_the_largest_moments_within_atomic_spheres_μB": {"Ni": 0.88}}, "ground_state": {"method": "r²SCAN", "program": "dft", "energy_above_hull_meV_per_atom": 82, "band_gap_eV": 0.21, "magnetic_order": "antiferromagnetic"}, "notes_on_the_results": {"notes": ["The remaining notes are on the crystal's structure and ground state.", "In its magnetic order, a distortion strains the crystal by up to 2.8% and shifts atoms by up to 0.04 Å, which is averaged out in the structure that is given.", "Calculated moments can open a gap as narrow as this crystal's in one that is really a metal, as r²SCAN's do in TaSe₂, though a real gap may also be wider."]}, "run_times": {"this_property": ["HSE06 single point with band energies, 2 runs (16 atoms, 30 k-points, spin-polarised): 70 s (bands at 5 k-points) and 1.7 min (bands at 9 k-points) on 16 vCPUs (AMD EPYC)."]}}